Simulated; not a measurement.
{"material": "amorphous SiO₂/largely crystalline HfO₂ with an oxide layer of 75% Y and 25% Mg", "family": "dipole layers between amorphous silica and largely crystalline hafnia", "design": {"dopant": "Mg", "codopant": "Y", "share": 75}, "added_cations_1e14_per_cm2": {"Mg": 1.81, "Y": 5.44}, "method": "Learned potentials made this structure. NEP89 quenched the two films, and PET-MAD relaxed them, and then, with every mass set to 25 u, melted the middle of the stack at 5000 K, held it at 3200 K for 4.5 ps, cooled it to 1400 K in 9 ps and then to 100 K, and relaxed it. r²SCAN at 500 eV (PAW, Γ point, dipole correction) then relaxed it for up to 12 steps, towards 0.12 eV/Å. Atoms tagged 0 stayed where the potentials put them, and those tagged 2 moved as one body. The undoped stacks' and crystalline oxides' values were calculated beforehand in the DFT code, with the same PAW files. A threshold shift is the vacuum step of a blank, which is the same stack with a layer of HfO₂, less this stack's.", "check_against_measurements": "This method missed its check: for six elements, differences between mean shifts were 0.32 V off, where 0.25 was allowed and predicting no change gives 0.44. That supports a large change's direction, and not its size. The other quantities are unchecked. Measured with Y alone, in other stacks: −0.14 V for 0.1 nm of its oxide, and −0.22 V for 0.7 nm (Zheng et al., IEEE Transactions on Electron Devices, 2022).", "limits": "There is no silicon channel, gate metal or fixed charge, and the layer was put at the interface by hand. The potentials have no explicit long-range electrostatics. PET-MAD's energies favour large dipoles more than r²SCAN's do, so it probably exaggerates differences between layers. The slab's free faces can set its gap. The melt's height is fixed by an assumed volume for each oxide, which the added thickness mostly repeats.", "note": "This is one small glass. Its step scatters from glass to glass by 0.6 to 1.2 V, depending on the layer, so only the mean of many is a prediction. A state's shares are as the DFT code divides it among the atoms, and another division would give other shares.", "zero_of_the_shifts": "The blank only adds HfO₂ to HfO₂, which should shift nothing, yet its vacuum step lies 0.26 ± 0.05 V from that of the stack with no layer, for an unknown cause. So the zero of these shifts is unsure by about that much, and those from the blank were mostly more negative than the measured ones.", "threshold_shift_of_all_cells_V": {"mean": -0.417, "standard_error": 0.074, "cells": 127, "mean_from_the_stack_with_no_layer": -0.151}, "r2SCAN": {"vacuum_step_hafnia_less_silica_eV": -1.247, "slab_gap_eV": 4.17, "highest_filled_state_shares": {"O": 0.95, "Si": 0.01, "Hf": 0.03, "Y": 0.01, "Mg": 0.0}, "lowest_empty_state_shares": {"O": 0.39, "Si": 0.0, "Hf": 0.6, "Y": 0.0, "Mg": 0.0}, "threshold_shift_V": -0.215, "largest_force_left_eV_per_angstrom": 0.032, "dopants": {"Mg": {"effective_coordination_number": 4.25, "oxygen_bond_angstrom": 2.092, "share_of_its_oxygens_on_Si": 0.89, "share_of_its_oxygens_on_Hf": 0.33}, "Y": {"effective_coordination_number": 5.49, "oxygen_bond_angstrom": 2.28, "share_of_its_oxygens_on_Si": 0.45, "share_of_its_oxygens_on_Hf": 0.68}}, "Si_O_Si_bridges": 38, "oxygens_on_one_Si": 20, "O_O_bonds": 0}, "structure_from_the_learned_potentials": {"cell_angstrom": [10.5, 10.5, 29.0], "elements": "O Si O O O O O O O O O O O Si Si Si O O Si Si O O O O Si Si O Si Si O Si O Si O O O O Si O Si Si O O O Si O O O O O Si O O O O O O O Si O Si O Si O O Si Si Si Si O O O Hf O O Hf Hf O O O O O O O O O O O O Hf O O O Hf O Hf O O O O O O Hf O Hf O O Hf Hf Hf O O Hf O O O Hf Hf O O O O Hf O Hf Hf O Hf O Hf O Hf O O Hf Hf O O O Hf O O O Hf O Y O Y O O Y O O O Y O O Mg O Mg O Y Y", "tags": "0110011100010000110011011111000110010011100000101001011000011110001100111112112222211121222111121121222111221121222211221121212211222112221112121111111111111111111", "positions_angstrom": [[9.02, 7.674, 6.105], [8.313, 4.992, 15.973], [2.642, 3.116, 12.556], [6.569, 7.898, 8.715], [5.704, 0.952, 7.757], [3.316, 7.343, 10.698], [9.213, 5.837, 11.948], [2.339, 1.507, 10.117], [7.184, 9.766, 6.167], [5.627, 4.313, 5.539], [6.888, 3.154, 7.424], [0.681, 0.493, 13.308], [9.786, 10.264, 6.065], [10.114, 6.482, 6.443], [3.222, 9.884, 6.385], [6.782, 3.162, 5.795], [9.71, 4.417, 15.289], [3.92, 5.575, 12.368], [4.653, 4.762, 6.805], [9.652, 3.538, 6.08], [7.782, 3.588, 11.513], [3.756, 1.21, 16.81], [3.261, 10.345, 7.937], [5.879, 2.652, 9.829], [9.257, 4.268, 11.529], [1.975, 7.797, 9.836], [1.913, 9.435, 9.852], [9.773, 7.329, 11.53], [9.175, 4.836, 8.702], [6.327, 1.685, 5.305], [5.993, 0.391, 6.233], [7.016, 9.926, 10.256], [8.874, 0.133, 16.325], [0.166, 2.249, 5.938], [3.303, 5.57, 6.38], [8.657, 7.918, 10.492], [5.41, 5.811, 7.771], [2.508, 6.942, 6.797], [5.264, 3.37, 12.317], [6.404, 2.715, 11.393], [7.776, 8.774, 9.434], [2.224, 7.022, 8.39], [3.272, 8.268, 6.305], [9.987, 6.098, 8.035], [8.67, 9.215, 6.596], [1.891, 0.118, 5.764], [4.644, 9.983, 11.679], [4.352, 3.371, 7.641], [6.68, 1.23, 11.985], [10.084, 5.055, 5.633], [0.534, 0.724, 6.467], [9.907, 4.286, 10.017], [1.067, 7.062, 6.086], [3.49, 1.064, 14.196], [6.92, 4.487, 15.305], [8.748, 9.251, 8.217], [8.274, 3.358, 5.224], [9.363, 3.619, 7.663], [5.638, 2.512, 8.23], [1.708, 10.306, 15.744], [6.272, 10.174, 11.7], [5.611, 6.05, 17.68], [3.928, 3.992, 13.017], [4.597, 10.316, 5.665], [0.81, 0.624, 8.097], [6.348, 6.304, 8.97], [2.714, 1.093, 15.584], [3.882, 5.767, 10.72], [2.168, 0.381, 8.987], [7.698, 5.417, 8.966], [6.686, 9.044, 12.793], [5.473, 5.985, 10.317], [0.372, 8.104, 17.978], [7.482, 0.885, 16.672], [7.361, 8.907, 20.049], [2.085, 0.796, 23.344], [2.268, 10.117, 19.656], [1.68, 6.493, 18.457], [3.834, 7.194, 23.775], [3.834, 10.001, 23.716], [7.332, 10.003, 23.724], [7.335, 1.945, 23.774], [3.834, 4.752, 23.721], [8.098, 4.332, 17.548], [2.41, 3.769, 17.925], [4.025, 0.762, 19.668], [9.074, 4.798, 21.768], [9.833, 8.129, 12.944], [9.083, 7.52, 21.96], [9.083, 0.798, 23.346], [5.582, 10.046, 21.762], [5.531, 7.127, 14.5], [2.307, 8.917, 18.067], [5.584, 9.889, 19.651], [1.626, 1.347, 18.779], [2.084, 6.046, 23.348], [3.392, 6.403, 16.416], [9.902, 1.408, 16.15], [9.073, 10.047, 21.762], [9.292, 2.007, 18.661], [7.332, 4.754, 23.729], [5.583, 4.798, 21.767], [5.585, 0.797, 23.348], [7.389, 3.549, 19.997], [5.669, 4.882, 19.528], [5.424, 8.678, 18.052], [3.834, 1.942, 23.774], [0.335, 3.383, 22.248], [0.477, 2.508, 17.609], [2.124, 4.864, 19.633], [2.082, 4.794, 21.766], [5.48, 3.291, 18.118], [3.836, 8.632, 22.245], [2.085, 2.268, 21.956], [5.584, 7.519, 21.962], [2.081, 10.043, 21.761], [0.764, 9.233, 14.341], [9.074, 4.866, 19.405], [0.332, 10.002, 23.714], [0.335, 7.194, 23.774], [3.773, 3.58, 20.144], [0.343, 3.947, 20.202], [0.335, 8.631, 22.244], [0.615, 7.619, 16.029], [7.334, 3.388, 22.251], [3.793, 7.381, 18.143], [7.336, 7.196, 23.776], [3.835, 3.383, 22.248], [3.92, 6.038, 19.645], [7.334, 2.389, 18.048], [0.336, 1.943, 23.773], [9.083, 6.048, 23.351], [5.586, 2.27, 21.962], [6.857, 0.909, 19.313], [5.234, 5.595, 15.617], [5.585, 6.047, 23.352], [9.084, 2.271, 21.96], [0.333, 4.752, 23.719], [9.042, 9.688, 15.023], [3.73, 2.3, 18.427], [3.818, 8.761, 20.153], [2.084, 7.517, 21.958], [4.046, 4.316, 14.591], [7.334, 8.637, 22.248], [9.524, 6.804, 18.741], [7.39, 7.449, 18.079], [1.672, 2.46, 15.736], [1.352, 5.509, 16.365], [7.288, 6.03, 19.714], [2.438, 8.859, 13.31], [8.931, 0.037, 19.668], [2.952, 4.698, 10.058], [10.385, 3.408, 12.262], [9.263, 9.588, 17.61], [2.732, 0.548, 12.313], [0.056, 4.456, 17.833], [8.176, 6.628, 16.092], [8.032, 8.301, 14.033], [0.372, 9.218, 19.903], [1.748, 3.374, 10.801], [0.682, 7.26, 10.684], [0.082, 2.424, 14.191], [4.419, 8.008, 12.879]]}, "structure_after_r2SCAN": {"cell_angstrom": [10.5, 10.5, 29.0], "elements": "O Si O O O O O O O O O O O Si Si Si O O Si Si O O O O Si Si O Si Si O Si O Si O O O O Si O Si Si O O O Si O O O O O Si O O O O O O O Si O Si O Si O O Si Si Si Si O O O Hf O O Hf Hf O O O O O O O O O O O O Hf O O O Hf O Hf O O O O O O Hf O Hf O O Hf Hf Hf O O Hf O O O Hf Hf O O O O Hf O Hf Hf O Hf O Hf O Hf O O Hf Hf O O O Hf O O O Hf O Y O Y O O Y O O O Y O O Mg O Mg O Y Y", "tags": "0110011100010000110011011111000110010011100000101001011000011110001100111112112222211121222111121121222111221121222211221121212211222112221112121111111111111111111", "positions_angstrom": [[9.02, 7.674, 6.105], [8.94, 4.967, 15.578], [2.603, 3.358, 12.722], [6.569, 7.898, 8.715], [5.704, 0.952, 7.757], [3.38, 7.346, 10.644], [9.341, 5.75, 11.972], [2.418, 1.5, 10.105], [7.184, 9.766, 6.167], [5.627, 4.313, 5.539], [6.888, 3.154, 7.424], [1.017, 0.375, 13.085], [9.786, 10.264, 6.065], [10.114, 6.482, 6.443], [3.222, 9.884, 6.385], [6.782, 3.162, 5.795], [10.273, 4.365, 14.861], [4.017, 5.653, 12.397], [4.653, 4.762, 6.805], [9.652, 3.538, 6.08], [7.817, 3.599, 11.466], [4.37, 1.137, 16.386], [3.261, 10.345, 7.937], [5.881, 2.657, 9.823], [9.326, 4.197, 11.49], [2.028, 7.785, 9.826], [1.963, 9.439, 9.88], [9.858, 7.234, 11.473], [9.175, 4.836, 8.702], [6.327, 1.685, 5.305], [5.993, 0.391, 6.233], [7.258, 9.953, 10.262], [9.48, 0.112, 16.067], [0.166, 2.249, 5.938], [3.303, 5.57, 6.38], [8.687, 7.778, 10.458], [5.41, 5.811, 7.771], [2.508, 6.942, 6.797], [5.279, 3.408, 12.264], [6.438, 2.735, 11.369], [7.835, 8.716, 9.434], [2.224, 7.022, 8.39], [3.272, 8.268, 6.305], [9.987, 6.098, 8.035], [8.67, 9.215, 6.596], [1.891, 0.118, 5.764], [4.911, 9.789, 11.519], [4.352, 3.371, 7.641], [6.709, 1.262, 11.964], [10.084, 5.055, 5.633], [0.534, 0.724, 6.467], [9.942, 4.311, 9.98], [1.067, 7.062, 6.086], [3.838, 0.986, 13.793], [7.516, 4.402, 14.997], [8.748, 9.251, 8.217], [8.274, 3.358, 5.224], [9.363, 3.619, 7.663], [5.638, 2.512, 8.23], [2.168, 10.235, 15.474], [6.491, 10.176, 11.684], [6.352, 6.062, 17.325], [4.019, 4.077, 13.035], [4.597, 10.316, 5.665], [0.81, 0.624, 8.097], [6.348, 6.304, 8.97], [3.211, 0.985, 15.26], [3.925, 5.79, 10.738], [2.168, 0.381, 8.987], [7.698, 5.417, 8.966], [6.946, 9.126, 12.82], [5.518, 5.998, 10.343], [1.177, 8.092, 17.634], [8.084, 0.814, 16.474], [8.18, 8.936, 19.661], [2.916, 0.828, 22.944], [3.075, 10.163, 19.263], [2.488, 6.509, 18.098], [4.665, 7.227, 23.376], [4.665, 10.034, 23.317], [8.164, 10.036, 23.324], [8.167, 1.977, 23.375], [4.666, 4.784, 23.322], [8.815, 4.37, 17.18], [3.217, 3.855, 17.521], [4.845, 0.787, 19.186], [9.906, 4.831, 21.368], [10.045, 8.053, 12.844], [9.915, 7.552, 21.561], [9.915, 0.83, 22.947], [6.414, 10.079, 21.363], [6.291, 6.99, 14.167], [3.104, 8.951, 17.692], [6.418, 9.943, 19.264], [2.403, 1.401, 18.442], [2.916, 6.078, 22.949], [4.165, 6.638, 16.05], [10.463, 1.415, 15.874], [9.905, 10.079, 21.363], [10.036, 2.091, 18.373], [8.164, 4.786, 23.33], [6.415, 4.83, 21.368], [6.417, 0.829, 22.948], [8.163, 3.589, 19.618], [6.463, 4.896, 19.148], [6.257, 8.711, 17.672], [4.666, 1.975, 23.374], [1.167, 3.415, 21.849], [1.186, 2.541, 17.295], [2.977, 4.9, 19.264], [2.913, 4.826, 21.366], [6.236, 3.294, 17.699], [4.668, 8.664, 21.846], [2.917, 2.3, 21.557], [6.416, 7.552, 21.563], [2.913, 10.075, 21.361], [1.08, 9.126, 14.135], [9.88, 4.879, 18.993], [1.164, 10.034, 23.314], [1.167, 7.227, 23.374], [4.583, 3.579, 19.731], [1.179, 3.972, 19.764], [1.166, 8.664, 21.845], [1.268, 7.543, 15.707], [8.166, 3.42, 21.852], [4.604, 7.47, 17.838], [8.167, 7.228, 23.377], [4.667, 3.415, 21.848], [4.736, 6.08, 19.312], [8.086, 2.412, 17.727], [1.168, 1.975, 23.374], [9.914, 6.081, 22.952], [6.418, 2.302, 21.563], [7.674, 0.981, 19.067], [5.889, 5.549, 15.368], [6.417, 6.08, 22.952], [9.916, 2.303, 21.56], [1.165, 4.785, 23.32], [9.488, 9.596, 14.826], [4.481, 2.313, 17.952], [4.643, 8.802, 19.751], [2.916, 7.549, 21.559], [4.3, 4.415, 14.6], [8.165, 8.669, 21.849], [10.316, 6.8, 18.372], [8.198, 7.471, 17.722], [2.267, 2.386, 15.495], [2.261, 5.474, 15.963], [8.072, 6.053, 19.327], [2.746, 8.707, 13.102], [9.745, 0.077, 19.308], [3.018, 4.674, 10.128], [10.47, 3.23, 12.044], [10.011, 9.578, 17.313], [2.948, 0.235, 12.04], [0.8, 4.478, 17.359], [8.766, 6.612, 15.658], [8.271, 8.102, 14.009], [1.197, 9.227, 19.542], [1.792, 3.356, 10.849], [0.736, 7.195, 10.599], [0.659, 2.435, 13.927], [4.817, 7.966, 12.842]]}, "run_times": ["melt and quench of 2 cells with the learned potential PET-MAD, 64 runs (163 atoms): 2,088 to 6,359 s each on 4 vCPUs (AMD EPYC, Intel Xeon).", "r²SCAN relaxation, 127 runs (163 atoms): 118 to 863 s each on 16 vCPUs (AMD EPYC, Intel Xeon).", "HSE06 single point, 4 runs (163 atoms): 732 to 803 s each on 16 vCPUs (AMD EPYC, Intel Xeon)."]}